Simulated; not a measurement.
{"title": "On bare amorphous HfO₂, Hhfac hands one hfac to one Hf atom, while the rest of it bonds to an O atom", "sort": "barrier of a ligand's transfer to an oxide", "process": "A model of a step in thermal atomic layer etching. Materials and reagents are varied systematically, so this pair needn't be a known or workable etch.", "equation": "O* + Hhfac → O–H* + hfac*", "notation": "A star marks what is bound to the surface. Each gas is the one written molecule, though some would condense or form dimers, as those of Al and Ga do strongly. hfac is hexafluoroacetylacetonate.", "surface": "bare amorphous HfO₂. The reacting atom is one of the top Hf atoms, chosen for its low coordination. It starts with 5 O as neighbours. Only paths that hand the ligand to that atom were searched.", "series": [{"series": "On oxides, Hhfac hands one hfac to a metal atom, while the rest of it bonds to an O atom", "what_changes": "the surface", "here": "bare amorphous HfO₂"}, {"series": "On bare amorphous HfO₂, HL hands one L to one Hf atom, while the rest of it bonds to an O atom", "what_changes": "the ligand L", "here": "hfac"}], "method": {"slab": "The slab was cut from a glass that the learned potential PET-MAD-S 1.6 quenched from the melt, and that r²SCAN+rVV10 relaxed to zero stress. Its lower part is held, and carries three split water molecules. That potential placed the water, and annealed the slab, and r²SCAN+rVV10 then chose among several forms. For this record DFT relaxed all but the 49 held atoms of the slab's 93 (Hf₂₈H₆O₅₉), in a periodic cell of 11.05 by 10.82 Å at 92° (1.19 nm²) that is 30 Å high.", "dft": "Plane-wave PAW DFT, with a cutoff of 570 eV (around which the plane waves fade out), the Γ point alone, Gaussian smearing of 0.02 eV and a dipole correction. Each gas is one molecule in a box, at the same cutoff. Structures were converged on r²SCAN+rVV10's own forces, to 0.03 eV/Å unless a doubt says otherwise, by our optimiser, in which a learned potential only chooses the next point. Each energy is then a single point with a search for lower electronic states, magnetic ones included. The values in HSE06-D3(BJ), rev-vdW-DF2, RPBE and ωB97M-V are such single points on r²SCAN+rVV10's structures, and not those methods' own minima or saddles. RPBE has no dispersion term, so can put a state that dispersion binds, as it does a large adsorbed molecule, far too high.", "search": "Paths were searched with the potential PET-MAD (PET-MAD-S 1.6, learned from r²SCAN without spin), with D3(BJ) added. From 16 choices of reacting atoms it relaxed 224 poses with the bonds half made, tried to climb from 40 of them to saddles, and drove the bonds from 20 other starts, and found 22 paths, repeats included. The choices were of these sorts: H goes to a bridging O of the same Hf atom; H goes to a bridging O that isn't bonded to that Hf atom. One of the lowest paths was then tried in DFT. A lower path, or another reaction altogether, may exist. Any barrier between the gas and the path's start wasn't searched for in DFT."}, "known_errors": ["This sort of step hasn't been checked against measurements on surfaces.", "A search with twice the effort and another seed led DFT to a highest saddle or a product over 0.1 eV lower in 8 of 28 repeated cases (by up to 1.19 eV), and to another sort of outcome in 3. On bare oxides alone, it found a lower one in 4 of 7. A finer k-mesh changed 14 cases' energies by 0.003 eV on average (0.4% of their mean size), and by at most 0.01.", "Molecules and crystals passed our check of the changes between like cases, against measured or tabulated enthalpies, which include the vibrations that these energies lack. r²SCAN+rVV10's mean errors, with their shares of the enthalpies' mean size, were 0.17 eV (5%) for 19 sublimations of halides, 0.10 eV (9%) for 13 gaseous dimers and adducts, 0.31 eV (33%) for 9 gas reactions that each exchange two to four F for Cl (half of it from InF₃ alone) and 0.33 eV (35%) for 4 reactions that form gaseous acetylacetonates. In the first two groups its values mostly lie above the enthalpies. On r²SCAN+rVV10's structures the four shares were 4, 8, 50 and 52% in HSE06-D3(BJ); 11, 10, 39 and 46% in rev-vdW-DF2; 43, 42, 41 and 53% in RPBE; 4, 5, 35 and 24% in ωB97M-V.", "Energies are electronic ones, extrapolated to no smearing, with no zero-point, thermal or entropy terms and no spin–orbit coupling. They hold for this slab and coverage, and the slab's size wasn't varied for this case."], "doubts": ["This is one patch of 1.2 nm² of one glass, whose sites differ from each other and from other patches'.", "Some of these results are doubtful; see the notes after them."], "reacting_bonds": {"site_and_mechanism": "H goes to a bridging O that isn't bonded to that Hf atom", "bonds_to_form": ["O107–Hf84", "H94–O82"], "bonds_to_break": ["H94–O107"]}, "outcome": "No barrier was found along this path. DFT followed it downhill to the reacted state. It starts 0.06 eV below the reactants apart, with the gas's nearest atom 2.4 Å from one of the surface's. The gas can also stay whole, as the adsorbed complex, and the barrier from that is unknown.", "values": [{"quantity": "barrier from the path's start to its end", "definition": "No saddle was found, in r²SCAN+rVV10. The other methods didn't test that.", "eV": {"r²SCAN+rVV10": 0.0}}, {"quantity": "adsorption energy", "definition": "The energy of the adsorbed complex less that of the reactants apart. It's negative where the gas binds, before it reacts. Only places near the reacting sites were searched.", "eV": {"r²SCAN+rVV10": -1.71, "HSE06-D3(BJ)": -1.59, "rev-vdW-DF2": -1.36, "RPBE": -0.08, "ωB97M-V": -1.73}, "agreement": "The slab's 4 methods with dispersion agree on the sign, and span 0.37 eV, or 22% of r²SCAN+rVV10's value. RPBE, without dispersion, has the same sign as r²SCAN+rVV10."}, {"quantity": "reaction energy", "definition": "The energy of the path's end less that of the reactants apart. It's negative where the step releases energy. The product is the minimum in which this path ends, and may not be the lowest.", "eV": {"r²SCAN+rVV10": -3.31, "HSE06-D3(BJ)": -3.19, "rev-vdW-DF2": -2.75, "RPBE": -1.22, "ωB97M-V": -3.43}, "agreement": "The slab's 4 methods with dispersion agree on the sign, and span 0.68 eV, or 21% of r²SCAN+rVV10's value. RPBE, without dispersion, has the same sign as r²SCAN+rVV10."}, {"quantity": "reaction energy once the surface has settled", "definition": "The same equation's energy, with the surface after in the lowest form that a separate search found for the ligand on that atom. It was relaxed by DFT, at a cutoff of 570 eV throughout, and no path to it was calculated. This record's doubts don't cover that form. The surface's own O may have changed sites or bonds in it.", "eV": {"r²SCAN+rVV10": -3.4, "rev-vdW-DF2": -2.92, "RPBE": -1.66, "HSE06-D3(BJ)": -3.37, "ωB97M-V": -3.49}, "agreement": "The slab's 4 methods with dispersion agree on the sign, and span 0.57 eV, or 17% of r²SCAN+rVV10's value. RPBE, without dispersion, has the same sign as r²SCAN+rVV10."}], "states": {"about": "All of these are r²SCAN+rVV10's, unless a key names another method. An atom's number is its place in the cell, and a bonded neighbour is any atom within about 1.3 times the sum of the covalent radii, which at a saddle can be a mere contact. Energies count from the surface before the step, with any arriving gas far away. Stiff vibrations are the harmonic ones above 1300 cm⁻¹, of the atoms around the reacting bonds alone. A slab's gap and edges are those of the whole thin slab at its k-points, surface states and underside included, so they aren't the material's own. Where a molecule has no bound empty level, its LUMO is a state of its box. The dipole is the whole cell's, and is positive where its positive end is on top.", "in_order": [{"state": "the surface before the step", "is": "a minimum", "bonded_neighbours_Å": {"O82": "Hf64 1.97, Hf74 2.01", "Hf84": "O68 2.01, O83 2.01, O54 2.02, O81 2.06, O78 2.22"}, "bader_charges_e": {"O82": -1.26, "Hf84": 2.67}, "gap_eV": {"r²SCAN+rVV10": 4.29, "HSE06-D3(BJ)": 5.35}, "band_edges_from_the_vacuum_eV": {"r²SCAN+rVV10": {"highest_filled": -7.09, "lowest_empty": -2.8}, "HSE06-D3(BJ)": {"highest_filled": -7.79, "lowest_empty": -2.43}}, "dipole_e_Å": -0.37}, {"state": "the arriving gas", "is": "a molecule of C₅H₂O₂F₆", "lengths_Å": {"H94–O107": 1.01}, "stiff_vibrations_per_cm": [1419, 1541, 2887], "bonded_neighbours_Å": {"H94": "O107 1.01", "O107": "H94 1.01, C102 1.31"}, "bader_charges_e": {"H94": 0.65, "O107": -1.16}, "homo_lumo_gap_eV": {"r²SCAN+rVV10": 3.76, "HSE06-D3(BJ)": 4.67}}, {"state": "the adsorbed complex", "is": "a minimum off the path, the lowest that was found with the gas whole, which may lie at another site", "energy_eV": -1.71, "lengths_Å": {"H94–O107": 1.02, "O95–Hf84": 2.21, "H94–O70": 1.61}, "stiff_vibrations_per_cm": [1496, 2798], "bonded_neighbours_Å": {"O70": "Hf71 1.96, Hf55 2.06", "Hf84": "O68 2.00, O81 2.07, O83 2.09, O54 2.12, O95 2.21, O78 2.22", "H94": "O107 1.02", "O95": "C96 1.25, Hf84 2.21", "O107": "H94 1.02, C102 1.29"}, "bader_charges_e": {"O70": -1.33, "Hf84": 2.73, "H94": 0.67, "O95": -1.24, "O107": -1.22, "sum over the atoms from the gas": -0.04}, "gap_eV": {"r²SCAN+rVV10": 2.36, "HSE06-D3(BJ)": 3.39}, "dipole_e_Å": -0.09, "other_bonds_since_the_reactants": "Hf84–O95 formed"}, {"state": "the path's start", "is": "no minimum, but the point from which DFT's free relaxation began, as the potential's search placed it", "energy_eV": -0.06, "lengths_Å": {"O107–Hf84": 4.17, "H94–O82": 2.37, "H94–O107": 0.97}}, {"state": "the path's end", "is": "a minimum", "energy_eV": -3.31, "lengths_Å": {"O107–Hf84": 2.27, "H94–O82": 0.96, "H94–O107": 3.33}, "stiff_vibrations_per_cm": [1570, 3847], "bonded_neighbours_Å": {"O82": "H94 0.96, Hf74 2.16, Hf64 2.20", "Hf84": "O81 2.06, O68 2.08, O83 2.13, O95 2.15, O54 2.22, O107 2.27, O78 2.27", "H94": "O82 0.96", "O107": "C102 1.25, Hf84 2.27"}, "bader_charges_e": {"O82": -1.29, "Hf84": 2.76, "H94": 0.6, "O107": -1.22, "sum over the atoms from the gas": -0.2}, "gap_eV": {"r²SCAN+rVV10": 3.13, "HSE06-D3(BJ)": 4.22}, "dipole_e_Å": -0.18, "other_bonds_since_the_reactants": "Hf71–F105 and Hf84–O95 formed"}]}, "structures": {"about": "Positions in Å of the reacting groups and the atoms that hold them, with the vacuum along +z. The minima and saddles are r²SCAN+rVV10's. The slab is periodic in its plane, so two bonded atoms may be printed a cell apart.", "the path's start": "O54 0.50 6.81 13.91; Hf64 2.31 10.16 14.95; O68 3.05 8.13 14.27; Hf71 7.53 6.52 15.21; Hf74 4.62 11.87 16.34; O78 0.85 4.96 15.83; O81 3.35 5.30 15.56; O82 3.12 10.56 16.73; O83 1.00 8.48 15.93; Hf84 1.96 6.80 15.31; H94 2.77 9.38 18.75; O95 0.79 6.33 19.74; C96 1.56 6.26 20.68; C97 1.26 5.26 21.83; F98 1.26 5.89 23.02; F99 0.09 4.65 21.67; F100 2.23 4.32 21.88; C101 2.78 7.02 20.86; C102 3.14 8.06 20.09; C103 4.47 8.77 20.31; F104 5.04 8.47 21.47; F105 5.33 8.43 19.32; F106 4.30 10.10 20.24; O107 2.42 8.53 19.08; H108 3.43 6.75 21.68", "the path's end": "O54 0.48 6.85 13.99; Hf64 2.28 10.07 14.76; O68 2.99 8.12 14.22; Hf71 7.55 6.55 15.24; Hf74 4.72 12.01 16.21; O78 0.89 4.90 15.80; O81 3.36 5.24 15.39; O82 3.10 10.68 16.71; O83 1.03 8.67 15.87; Hf84 2.06 6.83 15.56; H94 2.53 10.62 17.48; O95 1.64 6.53 17.65; C96 2.41 6.13 18.57; C97 1.70 5.32 19.66; F98 0.62 5.98 20.11; F99 1.28 4.15 19.14; F100 2.49 5.05 20.70; C101 3.77 6.38 18.66; C102 4.35 7.26 17.74; C103 5.68 7.91 18.16; F104 6.41 7.15 18.97; F105 6.46 8.23 17.09; F106 5.41 9.06 18.79; O107 3.84 7.67 16.68; H108 4.33 6.03 19.52"}, "notes_on_the_results": {"doubts": ["At the path's start the molecule's own hydrogen bond is already open. The barrier to that opening wasn't calculated, so this doesn't show that the gas reacts with none."]}, "run_times": ["search for a molecule's low forms with the learned potential OrbMol-v2 (15 atoms): 82 s on 8 vCPUs (AMD EPYC).", "search for the step's paths with the learned potential PET-MAD and D3(BJ) (108 atoms): 5,500 s on 16 vCPUs (AMD EPYC).", "r²SCAN+rVV10 relaxation, with the learned potential PET-MAD choosing the steps, 6 runs (93 to 108 atoms): 36 to 200 s each on 16 vCPUs (AMD EPYC).", "r²SCAN+rVV10 single point, with a search for lower electronic states, 8 runs (93 to 108 atoms): 105 to 320 s each on 16 vCPUs (AMD EPYC).", "r²SCAN+rVV10 relaxation of a molecule in the DFT code, with the learned potential PET-MAD choosing the steps (15 atoms): 44 s on 8 vCPUs (AMD EPYC).", "r²SCAN+rVV10 single point of a molecule in the DFT code, with a search for lower electronic states (15 atoms): 38 s on 8 vCPUs (AMD EPYC).", "r²SCAN+rVV10 search for saddles and their ends in the DFT code, with the learned potential PET-MAD choosing the steps (108 atoms): 320 s on 16 vCPUs (AMD EPYC).", "rev-vdW-DF2 single point of a molecule in the DFT code, with a search for lower electronic states (15 atoms): 22 s on 8 vCPUs (AMD EPYC).", "RPBE single point of a molecule in the DFT code, with a search for lower electronic states (15 atoms): 12 s on 8 vCPUs (AMD EPYC).", "HSE06-D3(BJ) single point of a molecule in the DFT code, with a search for lower electronic states, 2 runs (15 atoms): 17 to 19 s each on one H200.", "ωB97M-V single point of a molecule in the DFT code, with a search for lower electronic states, 2 runs (15 atoms): 18 to 22 s each on one H200.", "rev-vdW-DF2 single point, with a search for lower electronic states, 2 runs (93 to 108 atoms): 45 to 52 s each on 16 vCPUs (AMD EPYC).", "RPBE single point, with a search for lower electronic states, 2 runs (93 to 108 atoms): 38 to 65 s each on 16 vCPUs (AMD EPYC).", "HSE06-D3(BJ) single point, with a search for lower electronic states, 2 runs (93 to 108 atoms): 17 to 22 s each on one H200.", "ωB97M-V single point, with a search for lower electronic states, 2 runs (93 to 108 atoms): 42 to 49 s each on one H200.", "rev-vdW-DF2 single points on 2 structures in the DFT code, with a search for lower electronic states (108 atoms): 199 s on 16 vCPUs (AMD EPYC).", "RPBE single points on 2 structures in the DFT code, with a search for lower electronic states (108 atoms): 133 s on 16 vCPUs (Intel Xeon).", "HSE06-D3(BJ) single points on 2 structures in the DFT code, with a search for lower electronic states (108 atoms): 42 s on one H100.", "ωB97M-V single points on 2 structures in the DFT code, with a search for lower electronic states (108 atoms): 91 s on one H100.", "r²SCAN+rVV10 force constants by finite differences in the DFT code, 3 runs (93 to 108 atoms): 609 to 1,104 s each on 16 vCPUs (AMD EPYC).", "r²SCAN+rVV10 force constants by finite differences in the DFT code (15 atoms): 98 s on 8 vCPUs (AMD EPYC).", "search for low forms with the learned potential PET-MAD and D3(BJ), 4 runs (96 to 108 atoms): 1,387 to 2,552 s each on 16 vCPUs (AMD EPYC, Intel Xeon).", "search for low forms with the learned potential PET-MAD and D3(BJ) (93 atoms): 1,671 s on 32 vCPUs (AMD EPYC).", "r²SCAN+rVV10 relaxation of a molecule in the DFT code, with the learned potential OrbMol-v2 choosing the steps (15 atoms): 27 s on 16 vCPUs (AMD EPYC).", "r²SCAN+rVV10 single point of a molecule in the DFT code, with a search for lower electronic states (15 atoms): 29 s on 16 vCPUs (AMD EPYC).", "rev-vdW-DF2 single point of a molecule in the DFT code, with a search for lower electronic states (15 atoms): 20 s on 16 vCPUs (AMD EPYC).", "RPBE single point of a molecule in the DFT code, with a search for lower electronic states (15 atoms): 13 s on 16 vCPUs (AMD EPYC)."]}